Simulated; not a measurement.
{"formula": "Na2S4O6·2H2O", "space_group": "C2", "property": "effective masses", "method": {"name": "r²SCAN without spin–orbit coupling or phonons, as the bare bands' conductivity masses, averaged over each edge's carriers at 300 K", "program": "The DFT code and BoltzTraP2 26.3.1", "known_error": "In our tests against HSE06 with spin–orbit coupling, r²SCAN's mean masses were 8% off for the electrons of 12 semiconductors and 13% off for the holes of nine, which were mostly too light."}, "notes": ["A carrier's mass is the harmonic mean over directions.", "The distance to the next band is the least at one k-point, among the states within 0.1 eV of the edge.", "Values are capped at 50 mₑ. A heavier mass is only rough, and the interpolation's noise can make it far too light.", "Coordinates of k are in the reciprocal axes of the conventional cell.", "The remaining notes are on the crystal's structure and ground state.", "The gap in r²SCAN is typically 20 to 30% too narrow, by our tests."], "structure": {"cell": {"a": 14.514, "b": 6.331, "c": 5.42, "beta": 105.7}, "sites": [["Na", "4c", 0.2278, 0, 0.4784], ["H", "4c", 0.086, 0.6464, 0.258], ["H", "4c", 0.0975, 0.6559, 0.5519], ["S", "4c", 0.0234, 0.085, 0.8414], ["S", "4c", 0.1343, 0.3193, 0.9168], ["O", "4c", 0.0892, 0.5271, 0.8836], ["O", "4c", 0.1245, 0.7058, 0.4171], ["O", "4c", 0.1813, 0.2672, 0.7183], ["O", "4c", 0.193, 0.2801, 0.1767]], "relaxed_in": "r²SCAN", "starting_structure": "a calculated one from the Materials Project"}, "values": {"electron_mass_mₑ": 1.5, "electron_masses_by_direction_mₑ": {"along c": 0.49, "along b": "over 50", "normal to the bc plane": "over 50"}, "electron_density_of_states_mass_mₑ": 7.5, "effective_density_of_conduction_states_at_300_K_per_cm3": 5.2e+20, "conduction_bottom_at": "near k = (0, 0.46, 0.5)", "distance_to_the_next_conduction_band_eV": 0.5, "hole_mass_mₑ": 2.5, "hole_masses_by_direction_mₑ": {"along c": 0.88, "along b": 26, "normal to the bc plane": "over 50"}, "hole_density_of_states_mass_mₑ": 7.6, "effective_density_of_valence_states_at_300_K_per_cm3": 5.2e+20, "valence_top_at": "zone-boundary point k = (0.5, 0.5, −0.5)", "distance_to_the_next_valence_band_eV": 0.08}, "ground_state": {"method": "r²SCAN", "program": "dft", "energy_above_hull_meV_per_atom": 40, "magnetic_order": "none"}, "notes_on_the_results": {"notes": ["The conduction band comes within 0.02 eV of its bottom at the zone-boundary point k = (0.5, 0.5, −0.5) too.", "Electrons, whose edge lies at a point near k = (0, 0.46, 0.5): 0.49 mₑ along c, 150 along b and 300 normal to the bc plane, with a harmonic mean of 1.46. Their band comes within 0.02 eV of that edge at the zone-boundary point k = (0.5, 0.5, −0.5), where the gap counts as direct. Their density-of-states mass, with all bands and valleys, is 7.53 mₑ. At the edge's own wavevector, the next band lies 0.69 eV higher. Among the states within 0.1 eV of the edge, that vertical distance falls to about 0.50 eV.", "Holes, whose edge lies at the zone-boundary point k = (0.5, 0.5, −0.5): 0.88 mₑ along c, 25.9 along b and 190 normal to the bc plane, with a harmonic mean of 2.55. Their density-of-states mass, with all bands and valleys, is 7.56 mₑ. At the edge's own wavevector, the next band lies 0.37 eV lower. Among the states within 0.1 eV of the edge, that vertical distance falls to about 0.08 eV."]}, "run_times": {"this_property": ["r²SCAN single point with band energies, 5 runs (18 atoms, 48 k-points): from 14 s (bands at 66 k-points) to 31 s (bands at 320 k-points) on 16 vCPUs (AMD EPYC), summing to 2.1 min.", "r²SCAN single point with band energies (18 atoms, 48 k-points, bands at 1 k-point): 15 s on 4 vCPUs (AMD EPYC).", "BoltzTraP2, band interpolation and Boltzmann transport (18 atoms, 3 bands, 586 irreducible k-points): 5 s on 4 vCPUs (Intel Xeon).", "Together these used 35 vCPU-minutes."]}}